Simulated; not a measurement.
{"formula": "RhCuGa4", "space_group": "I4_1/amd", "property": "Bader charges", "method": {"name": "r²SCAN, with Bader's analysis of the density", "program": "our DFT code", "known_error": "In our tests on over 100 crystals, our DFT code's and VASP's mean charges of an element differed by 0.01 e in the median, and by about 0.3 e at most, in perchlorates, where our DFT code's match a calculation with all the electrons."}, "notes": ["A Bader charge is not an oxidation state: in a salt it's usually smaller, and in an alloy it also counts how the atoms share the space.", "Our own script averages the atoms' charges, and gives any maximum of the density on a bond between two like atoms of a non-metal or metalloid to those atoms.", "Electrons between the atoms, as in an electride, count as an atom's unless the density has a maximum there."], "structure": {"origin_choice": 2, "cell": {"a": 5.779, "c": 11.691}, "sites": [["Rh", "4a", 0, 0.75, 0.125], ["Cu", "4b", 0, 0.25, 0.375], ["Ga", "16f", 0.2526, 0, 0]], "relaxed_in": "r²SCAN", "starting_structure": "a calculated one from the Alexandria database"}, "values": {"mean_charges_e": {"Rh": -1.03, "Cu": -0.51, "Ga": 0.39}, "mean_basin_volumes_Å3": {"Rh": 20.1, "Cu": 15.1, "Ga": 15.6}}, "ground_state": {"method": "r²SCAN", "program": "our DFT code", "energy_above_hull_meV_per_atom": 40, "magnetic_order": "none"}, "notes_on_the_results": {"notes": ["The remaining notes are on the crystal's structure and ground state.", "The crystal's relaxation began in space group C2/c with 12 atoms in the primitive cell, and ended within 0.03 Å of the higher symmetry of space group I4_1/amd."]}, "run_times": {"this_property": ["Our DFT code, r²SCAN single point with Bader charges (12 atoms, 432 k-points): 27 s on 16 vCPUs (Intel Xeon)."]}}